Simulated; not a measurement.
{"formula": "CaBiO3", "space_group": "R3", "property": "second-order optical susceptibility", "method": {"name": "r²SCAN perturbation theory to third order, for the electrons at low frequency with the ions held", "program": "The DFT code, with our own scripts for the figures over directions", "known_error": "In our tests on 17 crystals with gaps over 1.5 eV in r²SCAN, a main entry was typically 15% from the one measured with infrared light and at worst 3 times it, in NaNO₂, and small entries were far rougher."}, "notes": ["The response has local fields but no excitons, and keeps r²SCAN's own gap, which is about 2.3 eV on its k-mesh, though a mesh can miss the band edges.", "d is half of χ⁽²⁾, in Voigt's notation with x along a and z along c. Symmetry, and Kleinman's at low frequency, gives the entries that aren't listed, and all change sign in the inverted crystal.", "A powder's d is Kurtz and Perry's root mean square over orientations, which ignores phase matching. The largest d is a size, without its sign.", "Miller's ratio is the powder's d over the cube of the mean linear susceptibility.", "Where a cation has a lone pair, as Pb, Bi and Sn can, r²SCAN can greatly overstate the polar distortion, as it did in PbTiO₃ and Sn₂P₂S₆.", "The tests that give the known error had no compound of Bi.", "The values leave out spin–orbit coupling.", "The remaining notes are on the crystal's structure and ground state.", "The gap in r²SCAN is typically 20 to 30% too narrow, by our tests."], "structure": {"cell": {"a": 5.881, "c": 14.836}, "sites": [["Ca", "3a", 0, 0, 0], ["Ca", "3a", 0, 0, 0.2218], ["Bi", "3a", 0, 0, 0.5028], ["Bi", "3a", 0, 0, 0.7159], ["O", "9b", 0.0677, 0.3403, 0.7813], ["O", "9b", 0.0711, 0.6801, 0.2821]], "relaxed_in": "r²SCAN", "starting_structure": "a calculated one from the Open Quantum Materials Database"}, "values": {"powder_d_pm_per_V": 11.7, "largest_d_with_pump_and_harmonic_polarised_alike_pm_per_V": 17.6, "light_polarised_for_that_d": "at θ = 72° from z and φ = −24° from x", "d_pm_per_V": {"d22": 13.4, "d33": -7.79, "d31": 6.8, "d11": 4.49}, "refractive_indices_for_light_polarised": {"across c": 2.167, "along c": 2.18}, "miller_ratio_pm_per_V": 0.229}, "ground_state": {"method": "r²SCAN", "program": "dft", "energy_above_hull_meV_per_atom": 0, "magnetic_order": "none"}, "run_times": {"this_property": ["r²SCAN DFPT Raman tensors and χ⁽²⁾ with their ground state (10 atoms, 4×4×4 k-mesh, further k-points of its own for the field's response): 69 s on 16 vCPUs (AMD EPYC)."]}}